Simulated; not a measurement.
{"formula": "Sc2O3", "space_group": "Pnma", "property": "phonon spectrum", "method": {"name": "harmonic phonons by finite displacements in r²SCAN", "program": "The DFT code for the forces and phonopy 4.13 for the interpolation, with our own scripts for the force constants and sums", "known_error": "In our tests of r²SCAN on insulators without moments, the highest optical frequency at Γ, without any longitudinal shift, was typically 1.3% from the measured one (91 crystals) and the entropy at 298 K 1.2% (62), with nine in ten within about 6 and 4%, but one soft polar mode was 30% too low."}, "notes": ["The force constants are from frozen waves at 12 distinct wavevectors, on a superlattice that is at least 11 Å across.", "The LO–TO splitting is from Born charges and ε∞ found by perturbation theory with r²SCAN.", "The optical frequencies at Γ are without the shift of the longitudinal modes.", "The sums over the modes are given whether or not the crystal survives to each temperature, and leave out anharmonicity and thermal expansion.", "An instability between the calculated wavevectors could be missed, as could a weak one to a uniform strain.", "The Debye temperature is that of a Debye spectrum with the same mean frequency, and can lie far from the usual one, which rests on the sound waves.", "The dispersion's lines are in the reciprocal axes of the conventional cell, and run from Γ up to the wave that doubles the primitive cell. A point with * is interpolated, which is least sure for the lowest branches, and can make a real mode imaginary. At ζ = 0 the longitudinal modes have their shift for that direction.", "Wavevectors q are in the reciprocal axes of the conventional cell.", "The remaining notes are on the crystal's structure and ground state.", "The gap in r²SCAN is typically 20 to 30% too narrow, by our tests."], "caution": "The crystal's structure or ground state is in some doubt; see the notes after the results.", "structure": {"cell": {"a": 5.613, "b": 3.049, "c": 12.067}, "sites": [["Sc", "4c", 0.1781, 0.25, 0.1984], ["Sc", "4c", 0.2605, 0.25, 0.951], ["O", "4c", 0.026, 0.25, 0.3948], ["O", "4c", 0.1353, 0.25, 0.7797], ["O", "4c", 0.3647, 0.25, 0.5646]], "relaxed_in": "r²SCAN", "starting_structure": "a calculated one from the Materials Cloud three-dimensional crystals database, as copied in the data set Massive Atomic Diversity"}, "values": {"has_imaginary_modes": false, "highest_frequency_cm-1": 716, "optical_frequencies_at_gamma_cm-1": [94, 97, 101, 112, 127, 130, 137, 164, 165, 171, 179, 218, 221, 222, 226, 228, 275, 289, 305, 314, 314, 316, 334, 338, 339, 345, 347, 347, 357, 362, 375, 379, 382, 387, 387, 401, 412, 415, 421, 426, 460, 461, 469, 469, 476, 477, 505, 525, 543, 569, 604, 621, 631, 648, 665, 679, 681], "highest_longitudinal_frequency_at_gamma_cm-1": 716, "frequencies_at_zone_boundary_cm-1": {"q = (0, 0, 1/2)": [53, 53, 59, 59, 95, 95, 110, 110, 150, 150, 151, 151, 195, 195, 218, 218, 225, 225, 272, 272, 308, 308, 309, 309, 322, 322, 340, 340, 347, 347, 355, 355, 363, 363, 397, 397, 397, 397, 405, 405, 422, 422, 464, 464, 471, 471, 474, 474, 517, 517, 545, 545, 622, 622, 634, 634, 667, 667, 681, 681], "q = (1/2, 0, 1/2)": [93, 93, 110, 110, 118, 118, 121, 121, 173, 173, 186, 186, 192, 192, 205, 205, 206, 206, 241, 241, 273, 273, 275, 275, 294, 294, 331, 331, 332, 332, 336, 336, 370, 370, 382, 382, 389, 389, 404, 404, 472, 472, 473, 473, 476, 476, 479, 479, 513, 513, 552, 552, 607, 607, 614, 614, 679, 679, 700, 700], "q = (1/2, 0, 0)": [93, 93, 110, 110, 113, 113, 129, 129, 183, 183, 186, 186, 192, 192, 192, 192, 207, 207, 229, 229, 260, 260, 294, 294, 295, 295, 331, 331, 337, 337, 356, 356, 365, 365, 369, 369, 389, 389, 400, 400, 469, 469, 472, 472, 473, 473, 493, 493, 508, 508, 552, 552, 601, 601, 620, 620, 681, 681, 698, 698], "q = (0, 1/2, 0)": [116, 116, 135, 135, 145, 145, 210, 210, 211, 211, 238, 238, 270, 270, 287, 287, 294, 294, 301, 301, 315, 315, 321, 321, 348, 348, 356, 356, 363, 363, 370, 370, 370, 370, 414, 414, 433, 433, 435, 435, 455, 455, 461, 461, 486, 486, 504, 504, 543, 543, 572, 572, 585, 585, 588, 588, 604, 604, 627, 627], "q = (0, 1/2, 1/2)": [116, 116, 139, 139, 143, 143, 210, 210, 216, 216, 236, 236, 259, 259, 293, 293, 296, 296, 298, 298, 316, 316, 320, 320, 348, 348, 350, 350, 361, 361, 363, 363, 398, 398, 401, 401, 432, 432, 444, 444, 454, 454, 457, 457, 493, 493, 495, 495, 541, 541, 575, 575, 585, 585, 589, 589, 604, 604, 626, 626], "q = (1/2, 1/2, 0)": [130, 130, 130, 130, 188, 188, 188, 188, 223, 223, 223, 223, 254, 254, 254, 254, 303, 303, 303, 303, 333, 333, 333, 333, 353, 353, 353, 353, 361, 361, 361, 361, 410, 410, 410, 410, 424, 424, 424, 424, 450, 450, 450, 450, 499, 499, 499, 499, 554, 554, 554, 554, 588, 588, 588, 588, 612, 612, 612, 612], "q = (1/2, 1/2, 1/2)": [132, 132, 132, 132, 186, 186, 186, 186, 223, 223, 223, 223, 257, 257, 257, 257, 300, 300, 300, 300, 333, 333, 333, 333, 351, 351, 351, 351, 365, 365, 365, 365, 410, 410, 410, 410, 422, 422, 422, 422, 454, 454, 454, 454, 495, 495, 495, 495, 556, 556, 556, 556, 586, 586, 586, 586, 612, 612, 612, 612]}, "dispersion_cm-1": {"(ζ, 0, 0)": {"ζ = 0": [0, 0, 0, 94, 97, 101, 112, 130, 137, 148, 164, 165, 171, 179, 218, 221, 222, 226, 228, 289, 293, 305, 314, 314, 316, 338, 339, 345, 347, 347, 357, 362, 371, 379, 382, 387, 387, 401, 412, 415, 421, 426, 460, 461, 469, 469, 476, 477, 505, 525, 543, 569, 591, 604, 621, 631, 655, 679, 681, 716], "ζ = 1/4*": [57, 65, 102, 104, 105, 110, 120, 141, 148, 149, 151, 169, 179, 180, 213, 214, 219, 219, 238, 266, 279, 290, 294, 300, 303, 320, 329, 337, 341, 344, 354, 356, 358, 377, 384, 386, 387, 396, 402, 410, 444, 456, 466, 470, 470, 471, 476, 480, 501, 524, 563, 563, 590, 601, 609, 629, 672, 678, 691, 710], "ζ = 1/2": [93, 93, 110, 110, 113, 113, 129, 129, 183, 183, 186, 186, 192, 192, 192, 192, 207, 207, 229, 229, 260, 260, 294, 294, 295, 295, 331, 331, 337, 337, 356, 356, 365, 365, 369, 369, 389, 389, 400, 400, 469, 469, 472, 472, 473, 473, 493, 493, 508, 508, 552, 552, 601, 601, 620, 620, 681, 681, 698, 698]}, "(0, ζ, 0)": {"ζ = 0": [0, 0, 0, 94, 97, 101, 112, 127, 130, 137, 165, 171, 178, 179, 218, 221, 222, 226, 228, 275, 289, 305, 314, 314, 316, 334, 338, 339, 345, 347, 357, 362, 375, 379, 382, 387, 387, 401, 412, 415, 421, 426, 459, 460, 461, 469, 476, 477, 505, 525, 543, 569, 604, 621, 631, 648, 665, 679, 681, 716], "ζ = 1/4": [88, 92, 100, 123, 155, 156, 172, 180, 201, 210, 213, 223, 227, 236, 250, 282, 287, 289, 291, 303, 303, 304, 307, 318, 323, 327, 338, 338, 340, 354, 358, 359, 377, 380, 380, 385, 409, 409, 412, 420, 429, 436, 450, 451, 468, 479, 487, 503, 529, 539, 548, 575, 586, 589, 617, 622, 640, 640, 649, 695], "ζ = 1/2": [116, 116, 135, 135, 145, 145, 210, 210, 211, 211, 238, 238, 270, 270, 287, 287, 294, 294, 301, 301, 315, 315, 321, 321, 348, 348, 356, 356, 363, 363, 370, 370, 370, 370, 414, 414, 433, 433, 435, 435, 455, 455, 461, 461, 486, 486, 504, 504, 543, 543, 572, 572, 585, 585, 588, 588, 604, 604, 627, 627]}, "(0, 0, ζ)": {"ζ = 0": [0, 0, 0, 94, 97, 101, 112, 127, 130, 141, 164, 165, 179, 218, 221, 222, 226, 228, 240, 275, 305, 314, 314, 316, 319, 334, 338, 339, 345, 347, 347, 357, 362, 375, 379, 382, 387, 401, 412, 415, 421, 426, 460, 461, 469, 469, 476, 477, 505, 524, 543, 569, 600, 621, 631, 648, 665, 668, 681, 681], "ζ = 1/4*": [27, 32, 45, 77, 91, 107, 112, 117, 137, 140, 160, 166, 186, 202, 222, 222, 223, 227, 250, 283, 306, 310, 312, 314, 317, 325, 339, 342, 347, 347, 353, 355, 357, 373, 385, 389, 391, 400, 407, 418, 418, 425, 462, 463, 466, 472, 476, 476, 508, 523, 543, 557, 610, 624, 629, 644, 665, 668, 681, 681], "ζ = 1/2": [53, 53, 59, 59, 95, 95, 110, 110, 150, 150, 151, 151, 195, 195, 218, 218, 225, 225, 272, 272, 308, 308, 309, 309, 322, 322, 340, 340, 347, 347, 355, 355, 363, 363, 397, 397, 397, 397, 405, 405, 422, 422, 464, 464, 471, 471, 474, 474, 517, 517, 545, 545, 622, 622, 634, 634, 667, 667, 681, 681]}}, "density_of_states": {"bin_width_cm-1": 40, "percent_of_modes": [0, 1, 4, 6, 6, 7, 6, 9, 12, 10, 8, 8, 5, 3, 5, 6, 3, 1]}, "mean_frequency_cm-1": 368, "mean_frequency_by_element_cm-1": {"Sc": 277, "O": 428}, "debye_temperature_of_the_mean_frequency_K": 705, "widest_gap_cm-1": 0, "zero_point_energy_meV_per_atom": 68.4, "vibrational_free_energy_meV_per_atom": {"50 K": 68, "100 K": 67, "200 K": 61, "298 K": 47, "600 K": -31, "1000 K": -189}, "vibrational_entropy_J_per_K_mol_atoms": {"50 K": 0.5, "100 K": 2.9, "200 K": 10.0, "298 K": 16.7, "600 K": 31.7, "1000 K": 43.9}, "isochoric_heat_capacity_J_per_K_mol_atoms": {"50 K": 1.5, "100 K": 6.1, "200 K": 14.6, "298 K": 19.0, "600 K": 23.2, "1000 K": 24.3}, "isochoric_specific_heat_at_298_K_J_per_g_K": 0.688, "mean_on_site_force_constant_N_per_m": {"Sc": 247, "O": 192}, "rms_displacement_along_one_axis_at_298_K_Å": {"Sc": 0.069, "O": 0.075}, "rms_displacement_along_one_axis_at_0_K_Å": {"Sc": 0.041, "O": 0.054}, "rms_displacement_by_axis_at_298_K_Å": {"Sc": {"a": 0.07, "b": 0.061, "c": 0.074}, "O": {"a": 0.072, "b": 0.072, "c": 0.08}}}, "measured": ["Measured on Sc2O3 (Mn2O3 type, Ia-3): heat capacity 94.2 J/(mol K) (298 K).", "Measured on Sc2O3 (Mn2O3 type, Ia-3): heat capacity 94.2 J/(mol K), or 18.8 J/(K·mol of atoms) (298 K).", "Measured on Sc2O3 (Ia-3): highest zone-centre phonon 669 cm⁻¹ (powder, Raman).", "Measured on Sc2O3 (Ia-3): standard entropy 77 J/(mol K), or 15.4 J/(K·mol of atoms) (298.15 K, evaluated compilation).", "Measured on Sc2O3 (Ia-3): standard entropy 77 J/(mol K), or 15.4 J/(K·mol of atoms) (298 K).", "Measured on Sc2O3 (phase not stated): standard entropy 18.4 cal/(mol K), or 15.4 J/(K·mol of atoms) (298.15 K, includes estimated entropy below lowest measured temperature, cryogenic calorimetry)."], "ground_state": {"method": "r²SCAN", "program": "dft", "energy_above_hull_meV_per_atom": 151, "magnetic_order": "none"}, "notes_on_the_results": {"notes": ["The zone's boundary is listed only where a wave doubles the cell. The softest mode there has 66% of its kinetic energy on Sc and 34% on O, and moves the atoms mostly along b.", "The spectrum has no gap wider than 6 cm⁻¹.", "The remaining notes are on the crystal's structure and ground state.", "The crystal lies 151 meV per atom above another structure of this formula, a measured one (COD 4501808) in space group Ia-3."]}, "run_times": {"this_property": ["r²SCAN single point (20 atoms, 128 k-points): 15 s on 4 vCPUs (AMD EPYC).", "r²SCAN single point, 114 runs: from 14 s (20 atoms, 128 k-points) to 2.6 min (80 atoms, 32 k-points) on 16 vCPUs (AMD EPYC), summing to 84 min.", "r²SCAN DFPT permittivity and Born charges with their ground state (20 atoms, 80 k-points, further k-points of its own for the field's response): 27 s on 16 vCPUs (Intel Xeon).", "phonopy, phonon spectrum and thermal properties from given force constants (20 atoms): 6 s on 4 vCPUs (Intel Xeon).", "phonopy, phonon density of states from given force constants (20 atoms): 3 s on 4 vCPUs (AMD EPYC).", "phonopy, phonon dispersion from given force constants (20 atoms): 2 s on 4 vCPUs (AMD EPYC).", "Together these used 23 vCPU-hours."]}}